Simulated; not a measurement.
{"material": "amorphous Hf₀.₈Al₀.₂O₁.₉ on Si₃Ge", "family": "amorphous insulators on silicon, germanium and other cubic channels", "design": {"channel": "Si3Ge", "host": "Hf", "guest": "Al", "share": 0.2, "nitrogen": 0}, "what": "band alignment of amorphous Hf₀.₈Al₀.₂O₁.₉ and Si₃Ge(001), as the mean of 10 stacks", "method": "A stack is periodic, with two abrupt interfaces on Si₃Ge(001), and has no native oxide, interlayer, hydrogen or fixed charge. The insulator has just enough extra anions to take the electrons of the faces' cut bonds. The channel is an unstrained, ordered cell of eight atoms, and not a random alloy. The insulator was melted and quenched between the faces by the learned potential PET-MAD, with every mass set to 25 u, under restraints that keep the channel whole, its back bonds free of anions, the anions apart and the film unpolarised. Then r²SCAN relaxed it for up to about eight steps at one k-point, with the channel's inner planes held, and lined up the two sides by the potentials at their atoms. The insulator's edges are medians over 6 cells of the glass alone, which PET-MAD quenched and r²SCAN relaxed. They are from PBE0 with 1/ε∞ of exact exchange, in one snapshot of PET-MAD's zero-point and 300 K vibrations. The channel's edges are HSE06's at r²SCAN's lattice, with the valence edge raised as spin–orbit coupling raises r²SCAN's. The code is our DFT code, but for the channel's lattice and spin–orbit shift and the glass's ε∞, which are VASP's. The optical permittivity is from r²SCAN in VASP.", "check_against_measurements": {"summary": "This method failed its check, against internal photoemission from one group on 12 channels and photoemission from seven groups on silicon. Between channels, a change in the insulator's conduction edge over the channel's valence edge was 0.68 eV off (root mean square), where 0.5 was allowed and predicting no change gives 0.70. A change of insulator was 0.69 eV off for electrons, against 0.64, and 0.87 for holes, against 0.92. Without silica, both were about twice as far off as predicting no change. Against internal photoemission, the conduction edges of insulators other than silica lay 0.5 eV too low on silicon, on average, and 0.5 eV too high on germanium. Barriers for holes were 0.7 eV too high on average, and Al₂O₃'s and HfO₂'s on silicon 0.9 to 2.3 eV too high. Nine of the alloy channels weren't compared, SiGe among them. The channel's gap, which the barrier for electrons subtracts, is unchecked, as are the density, the permittivity and the bonds.", "properties": {}}, "caveats": ["The potential feels no long-range field, and it sets where the ions near the interface end up, and so the interface's dipole. Melting eight pairs again in r²SCAN moved their mean barriers by up to 0.7 eV, and the standard errors leave that out.", "A stack has a gap if r²SCAN gives it over 0.3 eV at its one k-point. The others are averaged in, and the mean is unsound if they are the majority.", "By our own rule, a cell is partly crystallised if its cations' strongest Bragg peak is over half a perfect crystal's. Glassy ones have 0.15 to 0.4 of it, and some lie between.", "The hybrid's gaps of these glasses can miss those of real films by about 2 eV either way. Silica's is 9.9 eV against a measured 8.9 (Afanas'ev and Stesmans, 2000)."], "against_photoemission": "This very pair wasn't compared. In the check's HfO₂ on Si, the insulator's conduction edge over the channel's valence edge is 0.65 eV below the median of 3 series of measurements (whose values span 0.1 eV), and the barrier for holes is 1.12 eV above the median of 6 series of measurements (whose values span 0.6 eV). In the check's Hf₀.₉Si₀.₁O₂ on Si, the insulator's conduction edge over the channel's valence edge is 0.25 eV below one group's measured value, and the barrier for holes is 0.63 eV above one group's measured value. This design may miss by another amount.", "percent_of_stacks_with_a_gap": 100.0, "channel_gap_ev": 0.915, "values": {"electron_barrier_ev": 1.538, "hole_barrier_ev": 3.936, "insulator_gap_ev": 6.39, "density_g_cm3": 7.823, "optical_permittivity": 3.777}, "standard_errors_of_sampling": {"electron_barrier_ev": 0.103, "hole_barrier_ev": 0.11, "insulator_gap_ev": 0.086, "density_g_cm3": 0.069, "optical_permittivity": 0.037}, "standard_deviation_between_stacks_ev": 0.3, "with_the_glass_edges_from": {"r2scan": {"electron_barrier_ev": 0.779, "hole_barrier_ev": 2.907}, "hse06": {"electron_barrier_ev": 1.154, "hole_barrier_ev": 3.63}, "dielectric_dependent_pbe0_at_rest": {"electron_barrier_ev": 1.568, "hole_barrier_ev": 4.095}}, "partly_crystallised_but_counted_with_the_rest": {"stacks": "0 of 10", "cells_of_the_glass": "0 of 6"}, "definitions": "The barrier for holes is the channel's valence edge less the insulator's, and that for electrons is the insulator's conduction edge less the channel's. By our own rule, the glass's valence edge passes over one filled level for every 20 anions, which in oxides usually puts it 0.2 to 0.7 eV under the highest, and with nitrogen can put it further. Its conduction edge passes over up to as many empty levels that are spread over fewer than ten atoms.", "run_times": ["r²SCAN and HSE06 on the channel's crystal in our DFT code (8 atoms): 120 s on 16 vCPUs (Intel Xeon).", "melt, quench and vibrations of the glass with PET-MAD, 6 runs (116 atoms): 1,861 to 2,797 s each on 4 vCPUs (AMD EPYC).", "r²SCAN relaxation of the glass in our DFT code, 6 runs (116 atoms): 190 to 754 s each on 16 vCPUs (AMD EPYC, Intel Xeon).", "levels of the glass in our DFT code, once with HSE06 and twice with dielectric-dependent PBE0, 6 runs (116 atoms): 586 to 992 s each on 16 vCPUs (AMD EPYC, Intel Xeon).", "melt and quench of the insulator on the channel with PET-MAD, 10 runs (220 atoms): 552 to 1,518 s each on 16 vCPUs (AMD EPYC, Intel Xeon).", "r²SCAN relaxation of the stack in our DFT code, 10 runs (220 atoms): 154 to 469 s each on 16 vCPUs (AMD EPYC, Intel Xeon)."]}